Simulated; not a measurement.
{"formula": "Sc4TaN5", "space_group": "Immm", "property": "plasma frequency and Fermi velocity", "method": {"name": "r²SCAN", "program": "The DFT code and BoltzTraP2 26.3.1", "known_error": "In our tests on 28 metals, its plasma frequencies missed the measured ones by 13% in the median and were mostly too high, most of all in the magnets Fe and FeSn, at 1.7 and 2.6 times the measured."}, "notes": ["BoltzTraP2 interpolated the bands from 792 irreducible k-points. The sums over the Fermi surface are at 300 K, without spin–orbit coupling. The plasma frequency is Drude's, unscreened. All electrons are taken to have one mean free path λ, which isn't calculated. Correlations that make electrons heavier are left out."], "values": {"plasma_frequency_eV": 4.48, "rms_fermi_velocity_1e5_m_per_s": 6.97, "resistivity_times_mean_free_path_1e-16_ohm_m2": 17.8, "lowest_plasma_frequency_eV": 2.23, "highest_plasma_frequency_eV": 5.71, "resistivity_times_mean_free_path_along_best_axis_1e-16_ohm_m2": 11.8, "resistivity_times_mean_free_path_along_worst_axis_1e-16_ohm_m2": 56.9}, "structure": {"cell": {"a": 3.147, "b": 4.444, "c": 15.821}, "sites": [["Sc", "4i", 0, 0, 0.1995], ["Sc", "4i", 0, 0, 0.3991], ["Ta", "2a", 0, 0, 0], ["N", "2d", 0.5, 0, 0.5], ["N", "4j", 0.5, 0, 0.0966], ["N", "4j", 0.5, 0, 0.3001]], "relaxed_in": "r²SCAN", "starting_structure": "a calculated one from the Alexandria database"}, "ground_state": {"method": "r²SCAN", "program": "dft", "energy_above_hull_meV_per_atom": 37, "magnetic_order": "none"}, "notes_on_the_results": {"notes": ["The plasma frequency is 5.71 eV along b, 4.75 along a and 2.23 along c, with a root mean square of 4.48.", "The resistivity times λ is 11.8 × 10⁻¹⁶ Ω m² along b, 15.1 along a and 56.9 along c, with a harmonic mean of 17.8."]}, "run_times": {"this_property": ["r²SCAN single point with band energies (10 atoms, 400 k-points, bands at 128 k-points): 16 s on 4 vCPUs (AMD EPYC).", "r²SCAN single point with band energies, 4 runs (10 atoms, 400 k-points): from 6 s (bands at 312 k-points) to 13 s (bands at 792 k-points) on 16 vCPUs (AMD EPYC), summing to 34 s.", "BoltzTraP2, band interpolation and Boltzmann transport, 3 runs (10 atoms, 4 bands): from 7 s (128 irreducible k-points) to 9 s (792 irreducible k-points) on 4 vCPUs (Intel Xeon), summing to 23 s.", "Together these used 12 vCPU-minutes."]}}